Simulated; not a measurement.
{"formula": "La4Zn2GaAl", "space_group": "R-3m", "property": "plasma frequency and Fermi velocity", "method": {"name": "r²SCAN", "program": "The DFT code and BoltzTraP2 26.3.1", "known_error": "In our tests on 28 metals, its plasma frequencies missed the measured ones by 13% in the median and were mostly too high, most of all in the magnets Fe and FeSn, at 1.7 and 2.6 times the measured."}, "notes": ["BoltzTraP2 interpolated the bands from 663 irreducible k-points. The sums over the Fermi surface are at 300 K, without spin–orbit coupling. The plasma frequency is Drude's, unscreened. All electrons are taken to have one mean free path λ, which isn't calculated. Correlations that make electrons heavier are left out."], "values": {"plasma_frequency_eV": 2.75, "rms_fermi_velocity_1e5_m_per_s": 2.98, "resistivity_times_mean_free_path_1e-16_ohm_m2": 23.5, "lowest_plasma_frequency_eV": 2.52, "highest_plasma_frequency_eV": 2.85, "resistivity_times_mean_free_path_along_best_axis_1e-16_ohm_m2": 21.9, "resistivity_times_mean_free_path_along_worst_axis_1e-16_ohm_m2": 27.5}, "structure": {"cell": {"a": 5.343, "c": 26.202}, "sites": [["La", "6c", 0, 0, 0.1233], ["La", "6c", 0, 0, 0.3734], ["Zn", "6c", 0, 0, 0.246], ["Ga", "3a", 0, 0, 0], ["Al", "3b", 0, 0, 0.5]], "relaxed_in": "r²SCAN", "starting_structure": "a calculated one from the Alexandria database"}, "ground_state": {"method": "r²SCAN", "program": "dft", "energy_above_hull_meV_per_atom": 32, "magnetic_order": "none"}, "notes_on_the_results": {"notes": ["The plasma frequency is 2.85 eV in the ab plane and 2.52 along c, with a root mean square of 2.75. On their own k-mesh, these sums have 0.88 states per eV and atom at the Fermi level.", "The resistivity times λ is 21.9 × 10⁻¹⁶ Ω m² in the ab plane and 27.5 along c, with a harmonic mean of 23.5."]}, "run_times": {"this_property": ["r²SCAN single point with band energies, 2 runs (8 atoms, 242 k-points): 20 s (bands at 48 k-points) and 34 s (bands at 98 k-points) on 4 vCPUs (AMD EPYC).", "r²SCAN single point with band energies, 5 runs (8 atoms, 242 k-points): from 21 s (bands at 290 k-points) to 30 s (bands at 663 k-points) on 16 vCPUs (AMD EPYC), summing to 2.0 min.", "BoltzTraP2, band interpolation and Boltzmann transport, 4 runs (8 atoms, 7 bands): from 3 s (98 irreducible k-points) to 7 s (663 irreducible k-points) on 4 vCPUs (AMD EPYC), summing to 18 s.", "Together these used 38 vCPU-minutes."]}}